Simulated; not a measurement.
{"formula": "La6SbP2S3", "space_group": "C2/m", "property": "Mössbauer parameters", "of": {"nucleus": "121Sb"}, "method": {"name": "r²SCAN+rVV10", "program": "dft", "known_error": "In our tests its isomer shifts missed 16 measured ones by 0.5 mm/s on average, and its quadrupole couplings missed 83 measured ones of various elements, three of them Sb's, by 10% in the median."}, "notes": ["The parameters are for atoms at rest. Velocities are for the γ ray of 37.13 keV. The coupling is eQVzz, for the ground level's tabulated quadrupole moment Q of −543 mb (Stone, IAEA, INDC(NDS)-0833, 2021).", "The isomer shift is against InSb, from the density at the nucleus by a straight line that is fitted to the measured shifts of 16 sites. In our tests that line put InSb itself at +0.47 mm/s, and not at zero. How well it ranks similar crystals hasn't been tested.", "Spin–orbit coupling is left out, which can move the gradients at and beside Sb. In our tests it moved some heavy elements' by next to nothing, and Bi's in Bi₂Se₃ by over half.", "Where the asymmetry is near 1, the signs and Vzz's axis say little."], "caution": "Some of these results are doubtful; see the notes after them.", "structure": {"cell": {"a": 18.583, "b": 4.276, "c": 8.554, "beta": 102.68}, "sites": [["La", "4i", 0.1686, 0, 0.58], ["La", "4i", 0.1725, 0, 0.0929], ["La", "4i", 0.4975, 0, 0.7333], ["Sb", "2a", 0, 0, 0], ["P", "4i", 0.3321, 0, 0.6649], ["S", "2c", 0, 0, 0.5], ["S", "4i", 0.335, 0, 0.1674]], "relaxed_in": "r²SCAN+rVV10", "starting_structure": "a calculated one from the Alexandria database"}, "values": {"sites": {"Sb": {"isomer_shift_mm_per_s": 1.08, "quadrupole_coupling_mm_per_s": 0.61, "Vzz_1e21_V_per_m2": 1.39, "asymmetry": 0.99}}}, "ground_state": {"method": "r²SCAN+rVV10", "program": "dft", "energy_above_hull_meV_per_atom": 37, "magnetic_order": "none"}, "notes_on_the_results": {"notes": ["At Sb, a coarser mesh of k-points changes the quadrupole coupling by 0.04 mm/s.", "At Sb the asymmetry is so near 1 that the quadrupole coupling and Vzz have no sign.", "By Löwdin's projections, Sb's valence shell holds 1.48 s and 3.83 p electrons, of which the p orbital along the axis of Vzz holds 1.28 electrons, and the two across it 1.28 each on average. These counts move charge from anions to cations, so they compare only between sites with like neighbours, and to about 0.03 electron. In our tests an imbalance of under 0.2 electron followed the gradient poorly. In a few test crystals an s electron was worth about −19 mm/s of shift, and a p electron +1."]}, "run_times": {"this_property": ["r²SCAN+rVV10 single point with electric field gradients, 2 runs (12 atoms): 16 s (288 k-points) and 28 s (648 k-points) on 16 vCPUs (AMD EPYC).", "r²SCAN+rVV10 single point (12 atoms, 288 k-points): 22 s on 16 vCPUs (AMD EPYC).", "Together these used 18 vCPU-minutes."]}}